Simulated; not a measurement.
{"step": "H2* + Cl* → HCl* + H*", "face": "W(110)", "about": "Part of a network of reactions for the thermal atomic layer deposition of W on itself. The slab was cut from the crystal at rev-vdW-DF2's lattice (a = 3.172 Å), and is 6.7 Å thick, with its lowest 50% of atoms held. In rev-vdW-DF2's tests of this slab with Cl, CO and an adatom, a finer k-mesh than the energies' moved an energy of adsorption by up to 0.04 eV (2.1%), a wider cell (where the site was the same) by 0.010 eV (0.5%), and more held layers by 0.02 eV (0.8%), where the percentages are of those energies' mean size.", "method": "Plane-wave PAW DFT in our DFT code. rev-vdW-DF2 made the structures and vibrations, from starts that learned potentials proposed, and r²SCAN+rVV10, optB88-vdW and RPBE are single points on those structures. optB88-vdW is close kin to rev-vdW-DF2, so their agreement shows little, and RPBE has no dispersion, so it binds large fragments too weakly. A star marks what is adsorbed. Each fragment is alone in its cell on a clean face, where a film that grows is crowded and rough. Energies are electronic, with no zero-point energy unless they say so. The slab is W64, with its lowest 32 atoms held, in a cell of 1.14 nm² by 25 Å, with a dipole correction. Its k-mesh is 3×3 for structures and 3×3 for energies, which are extrapolated from a Gaussian smearing of 0.2 eV. Each energy had a search for lower electronic states. rev-vdW-DF2's also tested for a magnet, and the other methods have spin only where it found one. Reactants and products are each at their lowest found, and apart, from runs that aren't among those timed here. For a metal complex that any cycle doses, a whole silane, H2, O2, O3 and N2O, that is only among the forms in which it lands from the gas.", "search": "The learned potential PET-MAD began 36 scans and 80 guesses with the bonds half made, and refined the lowest.", "known_errors": ["Against 9 binding energies of H, O and small molecules on Ru, Rh and Ir, derived from measurements, the mean absolute error was 0.33 eV (29% of the mean size) in rev-vdW-DF2, 0.49 (43%) in r²SCAN+rVV10, 0.33 (29%) in optB88-vdW and 0.29 (25%) in RPBE. In rev-vdW-DF2, all of them were too strong. RPBE's error is mostly that of NH₃ and two alkanes, which it binds too weakly or not at all. In rev-vdW-DF2, 7 differences between them of over 0.2 eV (0.61 on average) were 25% off, and 100% had the right sign. So rev-vdW-DF2 missed our pass mark (0.2 eV and 25%, with differences under 50% off and 85% right in sign). Trends between faces are barely tested. No measured case had a halogen, a precursor or a large ligand, or was on Mo or a compound.", "A random 162 steps were searched again on PET-MAD alone, about three times as hard and from another seed. In rev-vdW-DF2 its top was over 0.1 eV lower (about 14% of a typical barrier) in 24, and that much higher in 11. Only 10 of the lower ones were converged saddles that lead to the products, and those were at most 0.5 eV lower.", "As a test of the program alone, VASP made r²SCAN+rVV10 single points on the same structures for 1099 steps of smaller fragments without spin. Its barriers differed from our DFT code's by a mean 0.004 eV (0.6% of their mean size), and by at most 0.03."], "outcome": "Its barrier is unknown, which doesn't show that the step is slow. The search with the potential found no path from these reactants to these products.", "reaction_energy_eV": {"rev-vdW-DF2": 1.35, "r²SCAN+rVV10": 1.43, "optB88-vdW": 1.32, "RPBE": 1.17, "range": "0.26 eV, 20% of their mean size (0.11 eV without RPBE)", "signs": "agree"}, "run_times": ["a search for a fragment's poses with the learned potential PET-MAD (66 atoms): 167 s on 16 vCPUs (AMD EPYC).", "a search for a step's saddles with the learned potential PET-MAD (67 atoms): 1,273 s on 16 vCPUs (Intel Xeon)."]}